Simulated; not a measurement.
{"formula": "Ca5Ir3O12", "space_group": "P-62m", "property": "core-level shift in X-ray photoemission", "of": {"line": "Ir 4f", "reference": "iridium, in space group 225"}, "method": {"name": "r²SCAN without spin–orbit coupling, with a core electron lifted to the Fermi level on one atom in a supercell of 60 atoms, and the valence electrons relaxed (ΔSCF). Our own script subtracts the reference crystal's result", "program": "VASP 6.6.1 (and our DFT code for the ground state's spin–orbit coupling)", "known_error": "Our only tests on magnets were ten lines of Fe, Co, Ni, NiO, Co₃Sn₂S₂, CuBi₂O₄ and VN (to which r²SCAN gives moments), of which divalent Cu's lay 1.5 eV below the measured one, and the others from 0.7 below to 0.4 above, while in ionic oxides without moments most lines were about 1 eV too high."}, "notes": ["A positive shift is a higher binding energy than the reference's. The initial-state part is from the level's depth in the ground state, and the screening part is positive where the hole is screened less well than in the reference. Satellites, vibrations and surfaces are left out.", "The level's depth is from the crystal's own cell, and the screening part from two runs of the supercell with the same settings, with the hole and without. There the hole's atom is a species of its own, and the others may have softer PAW files.", "The reference was calculated at its measured structure.", "The remaining notes are on the crystal's structure and ground state.", "Without a U, r²SCAN can turn an insulating oxide or halide with moments into a metal.", "The magnetic orders were compared without spin–orbit coupling, which is strong on Ir, and can change which is lowest.", "r²SCAN can give a metal moments that are too large, or that the real one lacks, and can choose the wrong order."], "caution": "Some of these results are doubtful; see the notes after them.", "structure": {"cell": {"a": 9.393, "c": 3.205}, "sites": [["Ca", "2c", "1/3", "2/3", 0], ["Ca", "3f", 0.285, 0, 0], ["Ir", "3g", 0.6683, 0, 0.5], ["O", "3f", 0.5381, 0, 0], ["O", "3f", 0.8018, 0, 0], ["O", "6k", 0.2058, 0.4452, 0.5]], "relaxed_in": "r²SCAN", "starting_structure": "a calculated one from the Open Quantum Materials Database"}, "values": {"binding_energy_from_the_fermi_level_eV": 61.14, "binding_energy_shift_eV": 0.34, "initial_state_part_eV": 0.87, "screening_part_eV": -0.53, "counted_from": "the Fermi level", "reference_counted_from": "the Fermi level"}, "ground_state": {"method": "r²SCAN", "program": "Our DFT code, and our DFT code for spin–orbit coupling, in r²SCAN's locally collinear form", "energy_above_hull_meV_per_atom": 0, "magnetic_order": "ferrimagnetic", "kind_of_order_is_decided_in_this_method": false}, "notes_on_the_results": {"notes": ["The spins were started in the crystal's ferrimagnetic order. The reference, iridium, is calculated with no moments allowed, so any shift includes what the moments themselves do. The calculated moment on Ir, if it is real, would split the line into a multiplet. That is left out, since the level is averaged over both spins, so a spectrum's tallest peak may lie elsewhere. The hole changes its atom's valence moment from 0.7 to 0.1 μB. A real line then has satellites, and this is the energy of its best screened part.", "A magnetic oxide or halide that has no gap here may be a false metal, whose orbitals can rearrange throughout the supercell once the hole lowers the symmetry, and so make the hole too cheap. A cell of 20 atoms gives the same cost within 0.2 eV, which shows no sign of such a rearrangement. It doesn't tell whether the real crystal has a gap.", "The remaining notes are on the crystal's structure and ground state.", "The magnetic order is undecided, since the lowest states are too close to rank with confidence.", "With spin–orbit coupling, Ir's spin density can point many ways within each atom, and r²SCAN has no unique form for that. The run with it takes the locally collinear form, which follows the spin's direction at each point. The gap and Ir's spin can depend strongly on that choice, and on the code. The projected form, which is our DFT code's default and takes only the spin along one axis, tends to give narrower gaps, and the multicollinear form wider ones. None is known to be the most accurate."]}, "run_times": {"this_property": ["VASP, r²SCAN ground state with its core levels, 2 runs: 13 s (1 atom, 24×24×24 k-mesh) and 17 min (20 atoms, 405 k-points, spin-polarised) on 16 vCPUs (AMD EPYC).", "VASP, r²SCAN ΔSCF core-level binding energy from a ground state and a core-hole run, 3 runs: from 4.0 min (27 atoms, 4×4×4 k-mesh) to 66 min (60 atoms, 4×4×4 k-mesh, spin-polarised) on 16 vCPUs, summing to 88 min.", "Together these used 28 vCPU-hours.", "Its runs, timed or not, include those on its reference."]}}